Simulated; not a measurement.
{"formula": "RbSn2VF8", "space_group": "P-1", "property": "effective masses", "method": {"name": "r²SCAN+U+rVV10 without spin–orbit coupling or phonons, as the bare bands' conductivity masses, averaged over each edge's carriers at 300 K", "program": "The DFT code and BoltzTraP2 26.3.1"}, "notes": ["A carrier's mass is the harmonic mean over directions.", "The distance to the next band is the least at one k-point, among the states within 0.1 eV of the edge.", "A density-of-states mass is that of one band with both spins which would hold as many carriers.", "The moments are held in their order, which a real crystal may have lost at 300 K. Another order, even of nearly the same energy, can halve or double a heavy mass.", "Values are capped at 50 mₑ. A heavier mass is only rough, and the interpolation's noise can make it far too light.", "These masses can depend strongly on the U, and with the same U two codes differed by a quarter in one of our tests. Real carriers in such a crystal may hop as small polarons, which are left out.", "Coordinates of k are in the reciprocal axes of the conventional cell.", "The remaining notes are on the crystal's structure and ground state.", "In our tests on five chlorides and bromides, the gap in r²SCAN with a U was up to 1.5 eV too narrow. We have tested no fluoride, whose gap may be several eV too narrow.", "r²SCAN+U+rVV10 can choose the wrong magnetic order, or give one to a crystal that really has none."], "caution": "Some of these results are doubtful; see the notes after them.", "structure": {"cell": {"a": 4.946, "b": 6.323, "c": 7.343, "alpha": 108.37, "beta": 116.89, "gamma": 83.24}, "sites": [["Rb", "1a", 0, 0, 0], ["Sn", "2i", 0.5194, 0.5506, 0.2558], ["V", "1b", 0, 0, 0.5], ["F", "2i", 0.0527, 0.2495, 0.4243], ["F", "2i", 0.3621, 0.1409, 0.772], ["F", "2i", 0.2425, 0.8299, 0.3665], ["F", "2i", 0.2092, 0.5581, -0.0674]], "relaxed_in": "r²SCAN+U+rVV10 (U = 1 eV on V)", "starting_structure": "a calculated one from the Alexandria database"}, "values": {"electron_mass_mₑ": 31, "electron_masses_by_direction_mₑ": {"at 13° from [1−10]": 14, "at 23° from a": 44, "at 11° from the normal to the ab plane": "over 50"}, "electron_density_of_states_mass_mₑ": 11, "effective_density_of_conduction_states_at_300_K_per_cm3": 9.1e+20, "conduction_bottom_at": "zone-boundary point k = (0.5, 0, 0)", "distance_to_the_next_conduction_band_of_its_spin_eV": 1.5, "distance_to_the_conduction_bottom_of_the_other_spin_eV": 1.22, "hole_mass_mₑ": 6.0, "hole_masses_by_direction_mₑ": {"at 21° from [111]": 3.7, "at 3° from c": 4.9, "at 21° from [1−10]": 38}, "hole_density_of_states_mass_mₑ": 4.3, "effective_density_of_valence_states_at_300_K_per_cm3": 2.2e+20, "valence_top_at": "zone-boundary point k = (0, 0.5, 0)", "distance_to_the_next_valence_band_of_its_spin_eV": 0.02, "distance_to_the_valence_top_of_the_other_spin_eV": 0.54}, "ground_state": {"method": "r²SCAN+U+rVV10", "program": "dft", "energy_above_hull_meV_per_atom": 21, "magnetic_order": "ferromagnetic", "kind_of_order_is_decided_in_this_method": false}, "notes_on_the_results": {"notes": ["Electrons, whose edge lies at the zone-boundary point k = (0.5, 0, 0): 14.2 mₑ at 13° from [1−10], 44.0 at 23° from a and 210 at 11° from the normal to the ab plane, with a harmonic mean of 30.6. Their density-of-states mass, that of one band with both spins which would hold as many carriers as all their valleys do, is 11.0 mₑ. At the edge's own wavevector, the next band of its spin lies 1.72 eV higher. Among the states within 0.1 eV of the edge, that vertical distance falls to about 1.50 eV. The other spin's edge lies about 1.22 eV higher.", "The gap of these bands, 1.79 eV, is well under HSE06's, 3.26, but HSE06 can overstate the gaps of such compounds, so either may be the nearer.", "The remaining notes are on the crystal's structure and ground state.", "The crystal's relaxation moved far from the starting structure.", "The crystal's strongest bonds, judged by their lengths, formed layers before its relaxation, and now form a three-dimensional network.", "The magnetic order is undecided, since the lowest states are too close to rank with confidence.", "The gap depends on the order: in r²SCAN+U+rVV10 and on the same k-points, another state, with opposed spins and no net moment, has a gap that is 0.06 eV wider."], "on_the_method": {"known_error": "We have no test on magnets or on bands as narrow as its electrons' and holes', whose masses depend strongly on the functional and the U, and whose real carriers often hop as small polarons."}}, "run_times": {"this_property": ["r²SCAN+U+rVV10 single point with band energies, 4 runs (12 atoms, 240 k-points, spin-polarised): from 20 s (bands at 320 k-points) to 31 s (bands at 136 k-points) on 16 vCPUs, summing to 1.8 min.", "BoltzTraP2, band interpolation and Boltzmann transport (12 atoms, 3 bands, 393 irreducible k-points): 3 s on 4 vCPUs (AMD EPYC).", "Together these used 28 vCPU-minutes."]}}